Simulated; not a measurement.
{"formula": "Cr2Mn4Zn3C3", "space_group": "C2/c", "property": "relaxed structure and formation energy", "method": {"name": "r²SCAN", "program": "dft", "known_error": "On magnetic metals in our tests, it missed measured formation enthalpies by 0.08 eV per atom and volumes by 2% on average. Its competing phases and elements may have used any of our builds. Put on one zero, their energies agreed within 0.13 meV per atom in nine of ten, but about one magnetic run in fifty ended in another state."}, "notes": ["A learned potential took the relaxation's first steps, and DFT finished it. No distortion of lower symmetry was looked for, except any that an order of spins or orbitals brings, so the crystal may be unstable against one.", "The hull is built from a list of measured and predicted phases of these elements, in the same method. Most of those were relaxed by a learned potential and then loosely by DFT, which in a few left the potential's cell as it was.", "In our tests the cohesive energies of 22 transition metals missed by 0.4 eV per atom on average, and a compound carries its elements' errors in proportion.", "The states at the Fermi level are averaged over about 0.1 eV.", "A label such as Mn1 counts that element's sites, in the structure's order.", "Our list of phases has no other structure of this formula, so none was compared.", "r²SCAN puts the magnetic metals Cr, Fe and Co too low in energy beside many of their compounds, so one that has been made can seem unstable, most of all where that element is among its competing phases. In our tests, the formation energies of CoSb, Co₂P, Zr₂Co, HfCo₂, FeGe, FeSi and Cr₃Si lay about 0.1 to 0.2 eV per atom above measured ones, but those of Pt's alloys with Cr or Fe (CrPt₃, FePt, FePt₃ and Fe₃Pt) lay about as far below.", "r²SCAN can give a metal moments that are too large, or that the real one lacks, and can choose the wrong order."], "structure": {"cell": {"a": 8.636, "b": 4.91, "c": 13.219, "beta": 102.49}, "sites": [["Cr", "8f", 0.055, 0.0834, 0.9151], ["Mn", "8f", 0.1124, 0.4188, 0.084], ["Mn", "8f", 0.2191, 0.4165, 0.4106], ["Zn", "4e", 0, 0.5694, 0.25], ["Zn", "8f", 0.1731, 0.0894, 0.2496], ["C", "4c", 0.25, 0.25, 0], ["C", "8f", 0.0838, 0.2485, 0.4997]], "relaxed_in": "r²SCAN", "before_relaxation": {"source": "a calculated one from the Open Quantum Materials Database", "space_group": "C2/c", "cell": {"a": 8.537, "b": 4.897, "c": 13.132, "beta": 102.53}, "sites": [["Cr", "8f", 0.0563, 0.084, 0.9189], ["Mn", "8f", 0.1116, 0.4165, 0.0845], ["Mn", "8f", 0.2217, 0.4165, 0.4154], ["Zn", "4e", 0, 0.585, 0.25], ["Zn", "8f", 0.1654, 0.0819, 0.2503], ["C", "4c", 0.25, 0.25, 0], ["C", "8f", 0.0832, 0.2496, 0.5]]}}, "values": {"formation_energy_eV_per_atom": -0.044, "energy_above_hull_meV_per_atom": 45, "cohesive_energy_eV_per_atom": 3.97, "band_gap_eV": 0.0, "states_at_fermi_level_per_eV_per_atom": 0.25, "unenhanced_sommerfeld_coefficient_mJ_per_K2_per_mol_of_atoms": 0.59, "density_g_per_cm3": 6.75, "volume_Å3_per_atom": 11.4, "magnetic_order": "antiferromagnetic", "kind_of_order_is_decided_in_this_method": true, "net_moment_μB_per_formula_unit": 0.0, "dimensions_of_bonding": 3, "is_polar": false, "nearest_neighbours_Å": {"Cr–C": 1.96, "Mn–C": 1.96, "Mn–Zn": 2.63}, "neighbours": {"Cr": "3 C (1 at 1.96 and 2 at 1.99 Å), 3 Zn (1 at 2.73 and 2 at 2.74 Å), 8 Mn at 2.73 to 2.89 Å and 1 Cr at 2.74 Å", "Mn1": "3 C (1 at 1.96, 1 at 1.98 and 1 at 2.00 Å), 3 Zn (2 at 2.68 and 1 at 2.69 Å), 4 Cr at 2.73 to 2.87 Å and 5 Mn at 2.73 to 2.88 Å", "Mn2": "3 C (1 at 2.00, 1 at 2.01 and 1 at 2.02 Å), 3 Zn at 2.63 Å, 5 Mn at 2.77 to 2.88 Å and 4 Cr (1 at 2.80, 2 at 2.84 and 1 at 2.89 Å)", "Zn1 and Zn2": "4 Mn at 2.63 to 2.69 Å, 2 Cr at 2.73 to 2.74 Å and 6 Zn at 2.79 to 2.99 Å [anticuboctahedron]", "C1": "4 Mn (2 at 1.98 and 2 at 2.00 Å) and 2 Cr at 1.99 Å [CMn₄Cr₂ octahedron]", "C2": "2 Cr at 1.96 and 1.99 Å and 4 Mn at 1.96 to 2.02 Å [CCr₂Mn₄ octahedron]"}, "lowest_mixture_of_other_formulas": [{"formula": "Mn3ZnC", "space_group": "Pm-3m", "share_of_atoms": 0.556, "formation_energy_eV_per_atom": -0.117, "structure_is_from": "the Materials Project"}, {"formula": "CrZn2", "space_group": "P6_3/mmc", "share_of_atoms": 0.208, "formation_energy_eV_per_atom": -0.114, "structure_is_by_analogy": true}, {"formula": "Cr3C2", "space_group": "Pnma", "share_of_atoms": 0.162, "formation_energy_eV_per_atom": -0.004, "structure_is_from": "the Materials Project"}, {"formula": "C", "share_of_atoms": 0.074}], "energy_above_that_mixture_meV_per_atom": 45}, "notes_on_the_results": {"notes": ["Through its 3 C, Cr shares edges with 1 Cr and 2 Mn, and corners with 1 Cr (Cr–C–Cr 180°) and 8 Mn. Through its 3 C, each Mn shares edges with 1 Cr and 2 Mn, and corners with 4 Cr and 5 Mn (Mn–C–Mn 91 to 180°). That count leaves out Zn.", "The formation energy is relative to antiferromagnetic bcc Cr, antiferromagnetic δ-Mn (lower in r²SCAN than its usual form), hcp Zn and graphite."]}, "run_times": {"relaxation_and_ground_state": ["The learned potential PET-OMat, first guess at the structure, which DFT may not use (24 atoms): 7 s on 4 vCPUs (Intel Xeon).", "r²SCAN single point (24 atoms, 36 k-points, spin-polarised): 32 s on 4 vCPUs (Intel Xeon).", "r²SCAN single point, 57 runs: from 10 s (24 atoms, 120 k-points, light settings) to 2.0 min (24 atoms, 363 k-points, spin-polarised) on 16 vCPUs, summing to 35 min.", "r²SCAN relaxation, 6 runs: from 39 s (24 atoms, 160 k-points, 7 steps) to 4.4 min (24 atoms, 160 k-points, spin-polarised, 8 steps) on 16 vCPUs (Intel Xeon), summing to 11 min.", "r²SCAN single point with band energies (24 atoms, 363 k-points, bands at 236 k-points, spin-polarised): 3.1 min on 16 vCPUs (Intel Xeon).", "Together these used 13 vCPU-hours."]}}